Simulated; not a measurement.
{"formula": "Ba3Au", "space_group": "Pnma", "property": "magnetic ground state among collinear orders", "method": {"name": "r²SCAN", "program": "dft", "known_error": "On metals with no moment on V to Ni or in an f shell in our tests, it told rightly whether a magnet has a net moment or is an antiferromagnet in 4 of 7, gave moments to 7 of 18 that have no magnetic order, and made weak magnets' moments several times too large. Its competing phases and elements may have used any of our builds. Put on one zero, their energies agreed within 0.13 meV per atom in nine of ten, but about one magnetic run in fifty ended in another state."}, "notes": ["The moments are spins alone, and a site's is that within a sphere whose radius is about 0.4 of its atom's shortest bond.", "A label such as Ba2 counts that element's sites, in the structure's order.", "The values with spin–orbit coupling rest on a further run, with no atom moved and the spins started along c. All the others leave it out.", "The polarisation is averaged over about 0.1 eV.", "r²SCAN can give a metal moments that are too large, or that the real one lacks, and can choose the wrong order."], "caution": "Some of these results are doubtful; see the notes after them.", "values": {"magnetic_order": "ferromagnetic", "kind_of_order_is_decided_in_this_method": false, "net_moment_μB_per_formula_unit": 0.44, "magnetisation_T": 0.026, "site_moments_μB": {"Ba2": 0.04, "Au": 0.04}, "spin_polarisation_at_fermi_level_percent": 4, "with_spin_orbit": {"net_spin_moment_μB_per_formula_unit": 0.33}, "without_it_on_the_same_k_points": {"net_spin_moment_μB_per_formula_unit": 0.35}, "list_of_orders": [{"order": "parallel spins", "energy_meV_per_magnetic_atom": 0}, {"order": "parallel spins with another filling of the orbitals", "energy_meV_per_magnetic_atom": 38}, {"order": "no moments", "energy_meV_per_magnetic_atom": 87}]}, "structure": {"cell": {"a": 8.429, "b": 11.959, "c": 7.693}, "sites": [["Ba", "4c", 0.0352, 0.25, 0.1626], ["Ba", "8d", 0.1573, 0.0746, 0.6881], ["Au", "4c", 0.3712, 0.25, 0.9369]], "relaxed_in": "r²SCAN", "starting_structure": "a calculated one from the Alexandria database"}, "ground_state": {"method": "r²SCAN", "program": "dft", "energy_above_hull_meV_per_atom": 8}, "notes_on_the_results": {"notes": ["A rougher run with slight opposed spins ended close enough in energy to parallel spins that those may not be the lowest, so the kind of order isn't decided.", "By their coarse meshes of k-points, the list's energies can be several meV off.", "In a separate calculation of its elastic constants at 0 K, a strain lowered the structure's energy, so it came out mechanically unstable. These values are for it undistorted.", "The crystal lies 8 meV per atom above another structure of this formula, one from our own calculations in space group P6_322.", "This is the lowest state found from seven collinear starts. The list's distances and energies, per Au, are from rougher runs with fewer k-points, on the structure relaxed from parallel spins. With the two compared states relaxed and with the full k-points, the best other state lies 80 meV per Au higher. Most of the moment lies outside the spheres of the atoms that count as magnetic, so these energies aren't couplings between those atoms' spins. One rougher run, whose opposed spins are slight within the atomic spheres, ended 16.6 meV per Au above parallel spins, and isn't counted among the other states. So parallel spins may lead by less or not at all."]}}